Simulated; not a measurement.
{"formula": "LiAlSiO4", "space_group": "R3", "property": "relaxed structure and formation energy", "method": {"name": "r²SCAN", "program": "dft", "known_error": "On oxides and halides in our tests, it missed measured formation enthalpies by 0.07 eV per atom and volumes by 1% on average. Its competing phases and elements may have used one too. Put on one zero, their energies agreed within 0.13 meV per atom in nine of ten, but about one magnetic run in fifty ended in another state."}, "notes": ["A learned potential took the relaxation's first steps, and DFT finished it. No distortion of lower symmetry was looked for, except any that an order of spins or orbitals brings, so the crystal may be unstable against one.", "The hull is built from a list of measured and predicted phases of these elements, in the same method. Most of those were relaxed by a learned potential and then loosely by DFT, which in a few left the potential's cell as it was.", "A label such as Li1 counts that element's sites, in the structure's order.", "The formation energy is relative to bcc Li, fcc Al, diamond Si and O₂ molecules.", "The gap in r²SCAN is typically 20 to 30% too narrow, by our tests."], "values": {"formation_energy_eV_per_atom": -3.042, "energy_above_hull_meV_per_atom": 0, "cohesive_energy_eV_per_atom": 6.07, "band_gap_eV": 5.88, "gap_is_direct": false, "least_direct_gap_eV": 5.98, "density_g_per_cm3": 2.67, "volume_Å3_per_atom": 11.21, "magnetic_order": "none", "dimensions_of_bonding": 3, "is_polar": true, "nearest_neighbours_Å": {"Si–O": 1.62, "Al–O": 1.75, "Li–O": 1.94}, "neighbours": {"Li1 and Li2": "4 O at 1.94 to 2.00 Å [LiO₄ tetrahedron, angles 105 to 119°]", "Al1 and Al2": "4 O at 1.75 to 1.77 Å [AlO₄ tetrahedron, angles 106 to 113°]", "Si1 and Si2": "4 O at 1.62 to 1.64 Å [SiO₄ tetrahedron]", "O1, O2, O3, O4, O5, O6, O7 and O8": "1 Si at 1.62 to 1.64 Å, 1 Al at 1.75 to 1.77 Å and 1 Li at 1.94 to 2.00 Å"}, "shortest_distances_of_other_pairs_Å": {"Al–Si": 2.98, "Li–Si": 2.98, "Li–Al": 2.98}, "lowest_mixture_of_other_formulas": [{"formula": "LiAlSi2O6", "space_group": "C2/c", "share_of_atoms": 0.595, "formation_energy_eV_per_atom": -3.029, "structure_is_from": "the Materials Project"}, {"formula": "Li3AlSiO5", "space_group": "Pna2_1", "share_of_atoms": 0.238, "formation_energy_eV_per_atom": -2.837, "structure_is_from": "the Materials Project"}, {"formula": "LiAl5O8", "space_group": "P4_332", "share_of_atoms": 0.167, "formation_energy_eV_per_atom": -3.235, "structure_is_from": "the Materials Project"}], "energy_above_that_mixture_meV_per_atom": -24}, "measured": ["Measured at an unlisted temperature: a = 13.532 Å and c = 9.044 Å (Daniels and Fyfe, American Mineralogist 86, 279, 2001; COD 9002541). The relaxed volume is 1.5% smaller. In the measured cell, the relaxed fractional coordinates put every atom within 0.02 Å of its measured place.", "The measured refractive index is 1.586, for visible light polarised along c (quoted by Fleischer et al., U.S. Geological Survey Bulletin 1627, 1984).", "The measured refractive index is 1.572, for visible light polarised in the basal plane (quoted by Fleischer et al., U.S. Geological Survey Bulletin 1627, 1984).", "Measured on LiAlSiO4 (eucryptite, R-3): density 2.66 g/cm³.", "Measured on LiAlSiO4 (low eucryptite, trigonal): density 2.67 g/cm³ (293 K).", "Measured on LiAlSiO4 (eucryptite): formation enthalpy -2115 kJ/mol, or -3.1315 eV/atom (298 K).", "Measured on LiAlSiO4 (eucryptite): formation enthalpy -2123.3 kJ/mol (298.15 K).", "Measured on LiAlSiO4 (eucryptite): formation enthalpy -507.1 kcal/mol (298 K).", "Measured: volume 11.38 Å³/atom (diffraction)."], "structure": {"cell": {"a": 13.473, "c": 8.986}, "sites": [["Li", "9b", 0.0168, 0.2061, 0], ["Li", "9b", 0.1438, 0.6869, 0.164], ["Al", "9b", 0.0177, 0.2147, 0.3317], ["Al", "9b", 0.1362, 0.6783, 0.4983], ["Si", "9b", 0.0111, 0.2091, 0.6662], ["Si", "9b", 0.1365, 0.6829, 0.8327], ["O", "9b", 0.0107, 0.3417, 0.3321], ["O", "9b", 0.0116, 0.6745, 0.8329], ["O", "9b", 0.0673, 0.2009, 0.5085], ["O", "9b", 0.0865, 0.2098, 0.807], ["O", "9b", 0.1036, 0.216, 0.1848], ["O", "9b", 0.1996, 0.7335, 0.6727], ["O", "9b", 0.2138, 0.7623, 0.9708], ["O", "9b", 0.2156, 0.1173, 0.683]], "relaxed_in": "r²SCAN", "before_relaxation": {"source": "a measured one from the Crystallography Open Database", "space_group": "R3", "cell": {"a": 13.532, "c": 9.044}, "sites": [["Li", "9b", 0.0172, 0.2061, 0], ["Li", "9b", 0.145, 0.6875, 0.1646], ["Al", "9b", 0.0179, 0.2149, 0.3339], ["Al", "9b", 0.1363, 0.6781, 0.5005], ["Si", "9b", 0.0108, 0.2089, 0.6685], ["Si", "9b", 0.1366, 0.6831, 0.835], ["O", "9b", 0.011, 0.342, 0.3337], ["O", "9b", 0.0121, 0.675, 0.8349], ["O", "9b", 0.0661, 0.2003, 0.5114], ["O", "9b", 0.0862, 0.2096, 0.8085], ["O", "9b", 0.1045, 0.2165, 0.1883], ["O", "9b", 0.1993, 0.7325, 0.675], ["O", "9b", 0.2139, 0.763, 0.9718], ["O", "9b", 0.216, 0.1172, 0.6863]]}}, "notes_on_the_results": {"notes": ["Through its 4 O, each Li shares corners with 4 Al and 4 Si. Through its 4 O, each Al shares corners with 4 Li and 4 Si. Through its 4 O, each Si shares corners with 4 Li and 4 Al.", "Another structure of this formula, in space group P6_422, lies 23 meV per atom above the crystal.", "The relaxed crystal is itself among the listed phases, one from the Materials Project, and the Materials Project or the COD lists a sample in its space group.", "No moments survive from a start with parallel spins.", "The band gap is indirect, from a point near k = (0, 0, 0.51) to Γ. The least direct gap lies at Γ. Here k is in the reciprocal axes of the conventional cell."]}, "run_times": {"relaxation_and_ground_state": ["The learned potential PET-MAD, first guess at the structure, which DFT may not use (42 atoms): 19 s on 4 vCPUs (Intel Xeon).", "r²SCAN single point, 2 runs (42 atoms): 17 s (3×3×3 k-mesh, spin-polarised) and 19 s (5×5×5 k-mesh) on 16 vCPUs (AMD EPYC).", "r²SCAN relaxation (42 atoms, 3×3×3 k-mesh, 4 steps): 11 s on 16 vCPUs (AMD EPYC).", "r²SCAN single point with band energies, 2 runs (42 atoms, 3×3×3 k-mesh): 14 s (bands at 10 k-points) and 27 s (bands at 47 k-points) on 16 vCPUs (AMD EPYC).", "Together these used 25 vCPU-minutes."]}}